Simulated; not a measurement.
{"material": "amorphous Pr₀.₇Ga₀.₃O₁.₅ on GaN", "family": "amorphous insulators on GaN and silicon carbide", "design": {"channel": "GaN", "host": "Pr", "guest": "Ga", "share": 0.3, "nitrogen": 0}, "what": "one cell of amorphous Pr₀.₇Ga₀.₃O₁.₅", "formula": "Ga12Pr28O60", "method": "Quenched from the melt with the learned potential PET-MAD, which also gave the vibrations, and relaxed with its cell in r²SCAN (our DFT code). The gap with vibrations is from one snapshot, so its difference from the gap at rest is noisy. A gap is at Γ. It passes over one filled level for every 20 anions, and up to as many empty ones that are spread over fewer than ten atoms. The optical permittivity is from r²SCAN in VASP.", "check_against_measurements": {"summary": "Barriers for holes were compared with 18 photoemission values from three groups, mostly of simple oxides on GaN. A change of insulator within one group's values was 0.63 eV off, against 1.03 eV for predicting no change, but among the metal oxides alone it was hardly better than predicting no change. Barriers for electrons failed the same check (1.6 eV off, no better than no change), and oxynitrides, the interface's own dipole and the other properties are unchecked.", "properties": {"barrier for holes": {"bar": "missed, with an error in a change of 0.63 eV, where 0.5 was allowed and predicting no change gives 1.03", "least_change_taken_as_resolved": "0.65 eV"}}, "failed": {"barrier for electrons": "an error in a change of 1.63 eV, against a bar of 0.50 and 1.60 for predicting no change"}}, "known_limit": "Against 12 measured cases on GaN and SiC, ten of this method's conduction edges were within about 0.8 eV, as often high as low. MgO's was about 3 eV too low, and that of an oxide of Al and Ti 1.5 eV too high. So a change in the barrier for electrons between insulators was no better than predicting none. Where our DFT code holds a lanthanide's 4f shell in the core, it uses pslibrary's PAW files with an added f projector. That projector was set by agreement with VASP, so a repeat in VASP isn't wholly independent.", "caveats": ["The learned potential treated Pr as La. DFT has Pr with its 4f shell in the core, so the edges leave out any 4f levels.", "By our own rule, a cell is partly crystallised if its cations' strongest Bragg peak is over half a perfect crystal's. Glassy ones have 0.15 to 0.4 of it, and some lie between.", "The hybrid's gaps of these glasses can miss those of real films by about 2 eV either way. Silica's is 9.9 eV against a measured 8.9 (Afanas'ev and Stesmans, 2000), and MgO's barriers on GaN are 2.3 eV for holes and 0.1 for electrons, against a measured 1.2 and 2.8 (Supardan and colleagues, 2019)."], "quench_ps": 13.8, "partly_crystallised": false, "density_g_cm3": 5.832, "optical_permittivity_zz": 3.786, "gap_ev": {"r2scan": 3.645, "hse06": 4.637, "dielectric_dependent_pbe0": 5.497, "dielectric_dependent_pbe0_with_vibrations": 5.318}, "cations": {"Ga": {"anions_around": 4.0, "median_bond_angstrom": 1.851}, "Pr": {"anions_around": 6.464, "median_bond_angstrom": 2.426}}, "largest_force_left_ev_angstrom": 0.019, "structure_from_learned_potential": {"lattice_angstrom": [[11.852, 0.0, 0.0], [0.0, 11.852, 0.0], [0.0, 0.0, 11.852]], "sites_fractional": [["O", 0.4224, 0.8911, 0.6953], ["Pr", 0.1896, 0.9342, 0.217], ["O", 0.7121, 0.2637, 0.6735], ["O", 0.0165, 0.8134, 0.1062], ["Pr", 0.254, 0.2007, 0.3805], ["Pr", 0.3665, 0.7059, 0.7452], ["O", 0.4417, 0.2149, 0.9445], ["Pr", 0.1447, 0.1751, 0.989], ["O", 0.5849, 0.8571, 0.2866], ["O", 0.5775, 0.4236, 0.8599], ["Ga", 0.7116, 0.5626, 0.4333], ["O", 0.9889, 0.2788, 0.0579], ["Pr", 0.7856, 0.2047, 0.4452], ["O", 0.8128, 0.4895, 0.7024], ["O", 0.0383, 0.0542, 0.1312], ["Ga", 0.3526, 0.725, 0.0159], ["Ga", 0.849, 0.3418, 0.6776], ["Pr", 0.1869, 0.6644, 0.4877], ["O", 0.1726, 0.3566, 0.5511], ["Pr", 0.4047, 0.0, 0.8874], ["O", 0.394, 0.3553, 0.4544], ["O", 0.0553, 0.6756, 0.8331], ["Pr", 0.1665, 0.1884, 0.6834], ["Ga", 0.4132, 0.1622, 0.0897], ["O", 0.0599, 0.5288, 0.3843], ["O", 0.0334, 0.5617, 0.6099], ["O", 0.1142, 0.8053, 0.3601], ["O", 0.1888, 0.3315, 0.8201], ["O", 0.832, 0.0306, 0.5409], ["Pr", 0.9644, 0.7071, 0.2812], ["Pr", 0.1176, 0.8793, 0.795], ["O", 0.1736, 0.3329, 0.2642], ["Ga", 0.5558, 0.9647, 0.6651], ["O", 0.3795, 0.5022, 0.2308], ["O", 0.9385, 0.8576, 0.698], ["O", 0.6442, 0.4638, 0.1269], ["O", 0.5429, 0.0019, 0.5133], ["O", 0.1336, 0.0518, 0.4019], ["O", 0.4052, 0.2529, 0.2171], ["Pr", 0.4402, 0.7066, 0.2733], ["Pr", 0.6068, 0.5822, 0.9698], ["Ga", 0.6492, 0.7868, 0.7987], ["Ga", 0.9669, 0.9441, 0.0431], ["O", 0.5039, 0.7193, 0.0705], ["O", 0.323, 0.1371, 0.5643], ["O", 0.8212, 0.5539, 0.3202], ["Pr", 0.5403, 0.0547, 0.2984], ["O", 0.8136, 0.9598, 0.0585], ["Pr", 0.3306, 0.935, 0.5107], ["Pr", 0.505, 0.2151, 0.5755], ["O", 0.5898, 0.2178, 0.3973], ["O", 0.9441, 0.2803, 0.7881], ["O", 0.5436, 0.0947, 0.7487], ["O", 0.3039, 0.8226, 0.8996], ["O", 0.6554, 0.4263, 0.482], ["O", 0.702, 0.6582, 0.5521], ["O", 0.3578, 0.7491, 0.4462], ["Pr", 0.0176, 0.9357, 0.5031], ["Ga", 0.9017, 0.325, 0.9374], ["O", 0.4253, 0.3648, 0.6863], ["O", 0.8838, 0.7888, 0.4538], ["O", 0.2941, 0.5592, 0.6303], ["Ga", 0.2963, 0.3828, 0.184], ["O", 0.0406, 0.0502, 0.6677], ["O", 0.1819, 0.8273, 0.6079], ["Pr", 0.8464, 0.1409, 0.1494], ["O", 0.9317, 0.3316, 0.5429], ["Ga", 0.7146, 0.5751, 0.2059], ["Pr", 0.8746, 0.683, 0.6551], ["O", 0.6031, 0.5967, 0.3208], ["Pr", 0.6205, 0.4941, 0.6699], ["O", 0.6883, 0.8829, 0.6791], ["O", 0.5534, 0.6636, 0.766], ["O", 0.7662, 0.7003, 0.8505], ["Pr", 0.6442, 0.8725, 0.0877], ["O", 0.2601, 0.3402, 0.0424], ["O", 0.2296, 0.0648, 0.8269], ["Pr", 0.8622, 0.0268, 0.7378], ["O", 0.7484, 0.6878, 0.1064], ["Pr", 0.5339, 0.3937, 0.3094], ["O", 0.781, 0.2339, 0.9743], ["O", 0.535, 0.059, 0.0961], ["O", 0.3487, 0.013, 0.3278], ["O", 0.9864, 0.577, 0.1431], ["O", 0.9968, 0.9936, 0.8995], ["Pr", 0.0675, 0.4868, 0.7885], ["Pr", 0.9241, 0.6673, 0.9848], ["Pr", 0.3626, 0.3951, 0.8857], ["Ga", 0.3199, 0.4153, 0.578], ["O", 0.3664, 0.5954, 0.9232], ["Ga", 0.0408, 0.4392, 0.5104], ["O", 0.9248, 0.4765, 0.9245], ["O", 0.8642, 0.2732, 0.2868], ["O", 0.2925, 0.7744, 0.1493], ["O", 0.2881, 0.0697, 0.0731], ["Pr", 0.9957, 0.4074, 0.2243], ["Pr", 0.7152, 0.8829, 0.4526], ["O", 0.5791, 0.8821, 0.8976], ["Pr", 0.6244, 0.2357, 0.8697], ["O", 0.7465, 0.0491, 0.3131]]}, "structure_after_r2scan": {"lattice_angstrom": [[12.219, -0.253, -0.082], [-0.253, 11.543, 0.214], [-0.082, 0.214, 11.602]], "sites_fractional": [["O", 0.4312, 0.9008, 0.6987], ["Pr", 0.2012, 0.9225, 0.221], ["O", 0.7002, 0.2928, 0.6967], ["O", 0.9898, 0.7711, 0.0912], ["Pr", 0.2507, 0.228, 0.383], ["Pr", 0.3739, 0.7064, 0.7407], ["O", 0.4401, 0.2103, 0.9463], ["Pr", 0.1462, 0.1429, 0.9769], ["O", 0.6034, 0.8677, 0.2973], ["O", 0.5633, 0.4271, 0.8717], ["Ga", 0.6644, 0.5928, 0.4455], ["O", 0.0029, 0.2456, 0.0496], ["Pr", 0.7942, 0.2174, 0.4263], ["O", 0.8493, 0.4952, 0.7328], ["O", 0.044, 0.0205, 0.1382], ["Ga", 0.3342, 0.7169, 0.0221], ["Ga", 0.8447, 0.3462, 0.6832], ["Pr", 0.1851, 0.6679, 0.4859], ["O", 0.1621, 0.3549, 0.5318], ["Pr", 0.4142, 0.9917, 0.8924], ["O", 0.3813, 0.3836, 0.4504], ["O", 0.0383, 0.6771, 0.824], ["Pr", 0.2068, 0.1873, 0.6807], ["Ga", 0.4064, 0.1514, 0.0926], ["O", 0.0455, 0.5274, 0.3602], ["O", 0.0333, 0.5642, 0.5902], ["O", 0.1066, 0.7991, 0.3596], ["O", 0.1754, 0.32, 0.8193], ["O", 0.8489, 0.051, 0.5287], ["Pr", 0.9521, 0.6951, 0.2899], ["Pr", 0.1215, 0.8731, 0.7893], ["O", 0.1936, 0.3737, 0.2545], ["Ga", 0.5621, 0.9842, 0.669], ["O", 0.4179, 0.4796, 0.1489], ["O", 0.9519, 0.8682, 0.6811], ["O", 0.6486, 0.4437, 0.1559], ["O", 0.5541, 0.0193, 0.5124], ["O", 0.1774, 0.0403, 0.3948], ["O", 0.3965, 0.2359, 0.2287], ["Pr", 0.438, 0.7513, 0.2902], ["Pr", 0.5495, 0.5668, 0.0207], ["Ga", 0.6561, 0.7957, 0.7997], ["Ga", 0.9658, 0.9189, 0.0422], ["O", 0.48, 0.745, 0.0767], ["O", 0.3452, 0.1474, 0.5432], ["O", 0.781, 0.587, 0.3451], ["Pr", 0.5464, 0.066, 0.3043], ["O", 0.8208, 0.9469, 0.0611], ["Pr", 0.3369, 0.9435, 0.5118], ["Pr", 0.5183, 0.25, 0.5801], ["O", 0.6031, 0.2426, 0.3969], ["O", 0.9275, 0.2571, 0.7863], ["O", 0.5379, 0.1133, 0.7516], ["O", 0.2982, 0.8133, 0.8934], ["O", 0.6145, 0.4573, 0.5266], ["O", 0.7028, 0.6891, 0.5625], ["O", 0.3614, 0.7386, 0.4795], ["Pr", 0.0287, 0.9459, 0.4943], ["Ga", 0.9124, 0.3066, 0.9362], ["O", 0.38, 0.3386, 0.6883], ["O", 0.8893, 0.8034, 0.4447], ["O", 0.2663, 0.5513, 0.6567], ["Ga", 0.3091, 0.3721, 0.1609], ["O", 0.0605, 0.0661, 0.6541], ["O", 0.1808, 0.8339, 0.6008], ["Pr", 0.8653, 0.125, 0.1493], ["O", 0.9129, 0.3428, 0.5415], ["Ga", 0.7492, 0.5555, 0.1926], ["Pr", 0.8887, 0.6908, 0.6396], ["O", 0.555, 0.6068, 0.3379], ["Pr", 0.656, 0.5237, 0.713], ["O", 0.694, 0.9101, 0.6829], ["O", 0.5505, 0.6728, 0.7854], ["O", 0.7716, 0.6986, 0.8131], ["Pr", 0.6458, 0.8705, 0.0926], ["O", 0.2592, 0.2999, 0.0364], ["O", 0.2417, 0.0511, 0.8231], ["Pr", 0.8866, 0.0417, 0.7296], ["O", 0.715, 0.6746, 0.0814], ["Pr", 0.526, 0.4101, 0.3127], ["O", 0.7847, 0.2356, 0.9918], ["O", 0.5298, 0.055, 0.0977], ["O", 0.3783, 0.9468, 0.3168], ["O", 0.8951, 0.5481, 0.1527], ["O", 0.0062, 0.9855, 0.9], ["Pr", 0.0731, 0.4894, 0.7772], ["Pr", 0.897, 0.6432, 0.9644], ["Pr", 0.3537, 0.3861, 0.88], ["Ga", 0.3063, 0.4251, 0.577], ["O", 0.353, 0.5876, 0.927], ["Ga", 0.0305, 0.4373, 0.4934], ["O", 0.9689, 0.4565, 0.9494], ["O", 0.9158, 0.2683, 0.2842], ["O", 0.272, 0.7464, 0.1596], ["O", 0.291, 0.0457, 0.0714], ["Pr", 0.0186, 0.4022, 0.1812], ["Pr", 0.724, 0.8948, 0.4642], ["O", 0.5949, 0.8947, 0.8979], ["Pr", 0.6228, 0.2396, 0.8884], ["O", 0.7445, 0.0666, 0.3018]]}, "run_times": ["r²SCAN and HSE06 on the channel's crystal in our DFT code (4 atoms): 11 s on 16 vCPUs (Intel Xeon).", "melt, quench and vibrations of the glass with PET-MAD, 6 runs (100 atoms): 1,234 to 2,004 s each on 4 vCPUs (AMD EPYC, Intel Xeon).", "r²SCAN relaxation of the glass in our DFT code, 6 runs (100 atoms): 270 to 1,003 s each on 16 vCPUs (AMD EPYC, Intel Xeon).", "levels of the glass in our DFT code, once with HSE06 and twice with dielectric-dependent PBE0, 6 runs (100 atoms): 258 to 734 s each on 16 vCPUs (AMD EPYC, Intel Xeon).", "melt and quench of the insulator on the channel with PET-MAD, 10 runs (277 atoms): 893 to 1,693 s each on 16 vCPUs (AMD EPYC, Intel Xeon).", "r²SCAN relaxation of the stack in our DFT code, 10 runs (367 atoms): 499 to 2,370 s each on 16 vCPUs (AMD EPYC, Intel Xeon)."]}